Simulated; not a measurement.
{"formula": "BaCo2V2O8", "space_group": "R-3", "property": "infrared spectrum", "method": {"name": "r²SCAN+U (U = 2.3 eV on Co and 1 eV on V), from the harmonic vibrations at Γ and the Born charges, with those charges from Berry phases, and with the electronic permittivity in HSE06", "program": "dft", "known_error": "In our tests of r²SCAN on 200 measured infrared and Raman lines of 41 crystals, half of the frequencies were within 1.6% and nine in ten within 7%, soft ones worst, but no intensity was compared with a measurement; none of those tests was on a magnet."}, "notes": ["In our tests HSE06's electronic permittivity was 5% below the measured one in MnO, and 7 to 25% below PBEsol+U's in four oxides.", "By symmetry, the optical modes are 6Ag + 6Eg, seen in Raman spectra alone; and 6Au + 6Eu, seen in infrared spectra alone.", "Only a few kinds of bond are examined in naming a mode's motion, so it may also stretch others.", "The lines are at their harmonic, transverse frequencies. Stability away from Γ wasn't calculated. Intensities are areas, averaged over directions and for a mole of the formula as it's written. A relative one has the largest as 100, and is null where symmetry forbids the line. Brackets give the direction of the field that is absorbed. Only the main shares of the kinetic energy are given.", "The remaining notes are on the crystal's structure and ground state.", "In our tests on oxides, the gap in r²SCAN with a U missed measured ones by 0.5 eV on average, and was about as often too wide as too narrow.", "r²SCAN+U can choose the wrong magnetic order, or give one to a crystal that really has none."], "caution": "The crystal's structure or ground state is in some doubt; see the notes after the results.", "values": {"infrared_active_lines": 12, "strongest_line_cm-1": 714, "its_intensity_km_per_mol": 5621, "total_intensity_km_per_mol": 9630, "highest_polar_longitudinal_frequency_cm-1": 965, "lines": [{"frequency_cm-1": 84, "symmetry": "Eu (⊥ c)", "relative_intensity": 2, "raman_active": false, "kinetic_energy": "Ba 71%"}, {"frequency_cm-1": 95, "symmetry": "Au (∥ c)", "relative_intensity": 2, "raman_active": false, "kinetic_energy": "Ba 70%, O 17%"}, {"frequency_cm-1": 149, "symmetry": "Ag", "relative_intensity": null, "raman_active": true, "kinetic_energy": "Co 94%"}, {"frequency_cm-1": 151, "symmetry": "Eg", "relative_intensity": null, "raman_active": true, "kinetic_energy": "O 57%, V 40%", "motion": "shifts VO₄ groups"}, {"frequency_cm-1": 166, "symmetry": "Eu (⊥ c)", "relative_intensity": 3, "raman_active": false, "kinetic_energy": "O 92%", "motion": "turns VO₄ groups"}, {"frequency_cm-1": 185, "symmetry": "Eg", "relative_intensity": null, "raman_active": true, "kinetic_energy": "O 64%, Co 28%", "motion": "turns VO₄ groups"}, {"frequency_cm-1": 220, "symmetry": "Ag", "relative_intensity": null, "raman_active": true, "kinetic_energy": "V 64%, O 36%", "motion": "shifts VO₄ groups"}, {"frequency_cm-1": 225, "symmetry": "Au (∥ c)", "relative_intensity": 2, "raman_active": false, "kinetic_energy": "Co 51%, V 32%, O 18%"}, {"frequency_cm-1": 246, "symmetry": "Eu (⊥ c)", "relative_intensity": 11, "raman_active": false, "kinetic_energy": "Co 49%, O 35%, V 15%"}, {"frequency_cm-1": 255, "symmetry": "Eg", "relative_intensity": null, "raman_active": true, "kinetic_energy": "Co 64%, O 36%"}, {"frequency_cm-1": 356, "symmetry": "Eg", "relative_intensity": null, "raman_active": true, "kinetic_energy": "O 99%", "motion": "bends VO₄ groups"}, {"frequency_cm-1": 358, "symmetry": "Ag", "relative_intensity": null, "raman_active": true, "kinetic_energy": "O 94%", "motion": "turns VO₄ groups"}, {"frequency_cm-1": 361, "symmetry": "Au (∥ c)", "relative_intensity": 6, "raman_active": false, "kinetic_energy": "O 73%, Co 18%", "motion": "bends VO₄ groups"}, {"frequency_cm-1": 371, "symmetry": "Eu (⊥ c)", "relative_intensity": 0, "raman_active": false, "kinetic_energy": "O 81%, V 18%", "motion": "bends VO₄ groups"}, {"frequency_cm-1": 401, "symmetry": "Ag", "relative_intensity": null, "raman_active": true, "kinetic_energy": "O 96%", "motion": "bends VO₄ groups"}, {"frequency_cm-1": 401, "symmetry": "Eu (⊥ c)", "relative_intensity": 5, "raman_active": false, "kinetic_energy": "O 92%", "motion": "bends VO₄ groups"}, {"frequency_cm-1": 409, "symmetry": "Au (∥ c)", "relative_intensity": 0, "raman_active": false, "kinetic_energy": "O 99%", "motion": "turns VO₄ groups"}, {"frequency_cm-1": 418, "symmetry": "Eg", "relative_intensity": null, "raman_active": true, "kinetic_energy": "O 78%, V 19%", "motion": "bends VO₄ groups"}, {"frequency_cm-1": 714, "symmetry": "Eu (⊥ c)", "relative_intensity": 100, "raman_active": false, "kinetic_energy": "O 63%, V 37%", "motion": "stretches V–O antisymmetrically"}, {"frequency_cm-1": 735, "symmetry": "Eg", "relative_intensity": null, "raman_active": true, "kinetic_energy": "O 67%, V 32%", "motion": "stretches V–O antisymmetrically"}, {"frequency_cm-1": 777, "symmetry": "Au (∥ c)", "relative_intensity": 17, "raman_active": false, "kinetic_energy": "O 88%", "motion": "stretches V–O"}, {"frequency_cm-1": 820, "symmetry": "Ag", "relative_intensity": null, "raman_active": true, "kinetic_energy": "O 97%", "motion": "stretches V–O"}, {"frequency_cm-1": 896, "symmetry": "Au (∥ c)", "relative_intensity": 21, "raman_active": false, "kinetic_energy": "O 79%, V 20%", "motion": "stretches V–O"}, {"frequency_cm-1": 949, "symmetry": "Ag", "relative_intensity": null, "raman_active": true, "kinetic_energy": "O 70%, V 30%", "motion": "stretches V–O antisymmetrically"}]}, "structure": {"cell": {"a": 5.077, "c": 22.474}, "sites": [["Ba", "3a", 0, 0, 0], ["Co", "6c", 0, 0, 0.1714], ["V", "6c", 0, 0, 0.4238], ["O", "6c", 0, 0, 0.35], ["O", "18f", 0.014, 0.3323, 0.1135]], "relaxed_in": "r²SCAN+U (U = 2.3 eV on Co and 1 eV on V)", "starting_structure": "a calculated one from the Open Quantum Materials Database"}, "ground_state": {"method": "r²SCAN+U", "program": "dft", "energy_above_hull_meV_per_atom": 8, "magnetic_order": "antiferromagnetic"}, "notes_on_the_results": {"notes": ["The Born charges, as means over directions and each element's atoms, are 2.81 for Ba, 2.36 for Co, 3.85 for V and −1.90 for O. A line's dipole needn't follow from the mean Born charges, since their principal values run from −3.63 to −1.01 for O.", "The remaining notes are on the crystal's structure and ground state.", "The crystal lies 8 meV per atom above another structure of this formula, a measured one (COD 1560796) in space group I4_1/acd."]}, "run_times": {"this_property": ["r²SCAN+U finite-difference Γ-point phonons with their ground state (13 atoms, 81 k-points, spin-polarised): 10 min on 16 vCPUs (Intel Xeon).", "r²SCAN+U single point with Berry-phase polarisation, 14 runs (13 atoms, 6×6×6 k-mesh, spin-polarised): 19 to 79 s each on 16 vCPUs (Intel Xeon), summing to 11 min.", "HSE06 single point (13 atoms, 32 k-points, spin-polarised): 2.2 min on 16 vCPUs (Intel Xeon).", "HSE06 DFPT permittivity and Born charges with their ground state (13 atoms, 32 k-points, further k-points of its own for the field's response, spin-polarised): 6.5 min on 16 vCPUs (Intel Xeon).", "Together these used 8.1 vCPU-hours."]}}